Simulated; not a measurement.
{"title": "The residual resistivity of TiN (rock salt) with H on sites of N, 2.9 for each 100 of all its sites, which is 6% of its N sites", "composition, at.%": {"Ti": 50.0, "N": 47.1, "H": 2.9}, "the perfect crystal": "TiN (rock salt), Fm-3m (225)", "series": ["The residual resistivity of TiN (rock salt) with H on sites of N", "The residual resistivity of TiN (rock salt) with defects, about 3 for each 100 of all the crystal's sites", "The residual resistivity of nitrides with H on sites of N, about 3 for each 100 of all the crystal's sites"], "method": "The Kubo–Greenwood formula, summed by our own script on the levels and velocities of plane-wave PAW DFT in VASP 6.6.1, in r²SCAN, PBEsol and LDA, all on structures that PBEsol relaxed at 520 eV on 2×2×2 k-points. Each method has one self-consistent run on each cell, on 8 other inequivalent k-points, at 400 eV, with a Gaussian smearing of 0.1 eV and the PBE PAW datasets H, N and Ti_pv. The runs have no spin, and no moments were tried. A periodic cell conducts perfectly by itself, so each one's conductivity, as a mean over directions, was summed with an added scattering rate η of 0.1 to 0.5 eV (a Lorentzian's half width), and fitted to 1/(ρ + aη) + cη. The result is the cells' mean ρ, and the extrapolation is our own. The atoms are at rest, so it leaves out phonons, as well as grain boundaries, surfaces, spin–orbit coupling and localisation beyond the cell.", "structures found by": "Three supercells of different shapes each had 104 Ti and 104 N sites. In each, 6 random N atoms were replaced by H. Each cell was shaken and relaxed on the learned potential PET-MAD, and PBEsol then relaxed its atoms and its cell. The disorder is frozen in, and wasn't annealed. We didn't calculate whether the crystal would hold so much, or would hold it in this form, so a real film may instead have other defects, clusters or a second phase.", "our tests": "We compared about 680 of our results with about 3 defects for each 100 sites, in PBEsol, with the dilute limit by another method and program, which they needn't match exactly. In hosts with ample carriers, about 530 defects with no spin gave a median of 0.99 times that limit, with four fifths between 0.78 and 1.22 times, and all between 0.3 and 2.5. Another 70 weak scatterers, whose limit is under 5 µΩ·cm, gave 0.8 to 2.3 times, and 34 that were run with spin 0.2 to 1.9. In semimetals and other hosts with few carriers, 46 gave 0.1 to 3.3 times. That leaves out the cases that we call unresolved and ten whose guests lay in another place, and no larger amount was compared. The functionals share these errors, so their spread is no bound on them.", "lab check": "This method narrowly passed its lab check on crystals. r²SCAN (or PBEsol, for three with moments) was off by a factor of 1.32 on average, where our limit for passing is 1.35, against the measured residual resistivities of 21 crystals with 2 to 26% of vacancies or solutes. It gave 0.6 to 1.3 times the measured value, but 3.5 times for one nitride whose perfect crystal is unstable. It put in the right order all ten pairs that differ only in amount, and whose measured values differ by over 20%. None had interstitials or exchanged atoms, and none was of NiAl, TiN, Ru, Mo, Rh or Ir.", "results": {"r²SCAN": {"the residual resistivity, in µΩ·cm": 39.1, "the same from each cell alone, µΩ·cm": [46.5, 37.8, 33.2], "the same from η of 0.2 to 0.6 eV, µΩ·cm": 41.1, "the same for the perfect crystal, which should give zero, µΩ·cm": 0.2, "states at the Fermi level, per eV and atom": 0.39, "the perfect crystal's states there": 0.41}, "PBEsol": {"the residual resistivity, in µΩ·cm": 39.5, "the same from each cell alone, µΩ·cm": [46.2, 38.5, 33.8], "the same from η of 0.2 to 0.6 eV, µΩ·cm": 41.5, "the same for the perfect crystal, which should give zero, µΩ·cm": 0.2, "states at the Fermi level, per eV and atom": 0.4, "the perfect crystal's states there": 0.42}, "LDA": {"the residual resistivity, in µΩ·cm": 39.8, "the same from each cell alone, µΩ·cm": [46.3, 39.0, 34.2], "the same from η of 0.2 to 0.6 eV, µΩ·cm": 41.8, "the same for the perfect crystal, which should give zero, µΩ·cm": 0.2, "states at the Fermi level, per eV and atom": 0.4, "the perfect crystal's states there": 0.42}}, "the methods' range, as % of their mean": 2, "the resistivity over the number of defects for each 100 of all the sites, µΩ·cm": {"r²SCAN": 14, "PBEsol": 14, "LDA": 14}, "each element's rough share of the states at the Fermi level within the atoms' spheres, in r²SCAN, %": {"Ti": 90, "N": 10, "H": 0}, "the relaxed cells, in PBEsol": {"density, g/cm³": 5.45, "the perfect crystal's density, g/cm³": 5.51, "swelling over the perfect crystal with as many sites, % by volume (unsure by 0.5 points or more)": -0.1, "the largest principal strain of any cell against the perfect crystal, at equal volumes, % (unsure by up to 2 points)": 0.2, "rms move of the atoms from their sites, Å": 0.03, "shortest and typical distance from an atom of the first element to the nearest of the second, Å": {"H–H": [2.97, 4.44], "H–N": [2.92, 2.96], "H–Ti": [2.04, 2.15], "N–N": [2.95, 2.96], "N–Ti": [2.03, 2.09], "Ti–Ti": [2.87, 2.92]}}, "the first cell": {"vectors, Å": [[6.315, -8.42, 6.308], [-10.523, -6.312, 0.002], [4.215, -6.318, -10.521]], "atoms, Å": [["H", 0.01, -14.74, -4.21], ["H", -2.1, -10.52, -6.31], ["H", 2.1, -12.63, 0.0], ["H", 2.11, -4.21, -4.21], ["H", 4.22, -6.31, 0.0], ["H", 2.11, -16.84, -4.22], ["N", -2.1, -16.83, -4.21], ["N", -2.11, -8.42, -8.41], ["N", 6.31, -14.74, -2.1], ["N", 8.42, -12.63, -2.12], ["N", 0.01, -16.83, -2.12], ["N", 2.12, -10.53, -6.31], ["N", 4.21, -8.42, -6.31], ["N", -4.2, -12.62, -6.31], ["N", 2.1, -12.63, -4.22], ["N", 4.22, -10.53, -4.21], ["N", -4.21, -14.74, -4.21], ["N", 2.11, -14.74, -2.11], ["N", 4.2, -12.63, -2.1], ["N", 6.32, -10.52, -2.11], ["N", -2.09, -14.73, -2.11], ["N", -4.2, -8.43, -6.31], ["N", 4.21, -14.72, -0.01], ["N", 6.34, -12.63, 0.0], ["N", -2.1, -16.85, 0.01], ["N", 0.0, -8.43, -6.31], ["N", 2.11, -6.31, -6.3], ["N", -6.33, -10.52, -6.3], ["N", -2.1, -12.62, -4.22], ["N", -0.01, -10.51, -4.22], ["N", 2.11, -8.43, -4.21], ["N", 4.21, -6.31, -4.22], ["N", -4.19, -10.51, -4.22], ["N", 0.01, -12.64, -2.11], ["N", 2.11, -10.53, -2.1], ["N", 4.21, -8.41, -2.1], ["N", -4.21, -12.63, -2.1], ["N", 0.01, -14.73, 0.0], ["N", 4.21, -10.54, -0.01], ["N", -4.21, -14.73, 0.0], ["N", -4.2, -6.31, -4.22], ["N", 4.2, -12.63, 2.09], ["N", 6.32, -10.53, 2.1], ["N", -2.1, -14.73, 2.09], ["N", -2.11, -8.43, -4.22], ["N", 0.0, -6.32, -4.21], ["N", -6.32, -8.42, -4.22], ["N", -2.1, -10.52, -2.09], ["N", 0.01, -8.42, -2.11], ["N", 2.11, -6.32, -2.11], ["N", -6.32, -10.53, -2.1], ["N", -2.1, -12.63, 0.0], ["N", 0.0, -10.53, 0.0], ["N", 2.12, -8.41, 0.0], ["N", -4.21, -10.53, 0.01], ["N", 0.01, -12.64, 2.1], ["N", 2.12, -10.53, 2.09], ["N", 4.21, -8.41, 2.1], ["N", -4.21, -12.64, 2.1], ["N", -6.32, -6.32, -2.11], ["N", 2.11, -12.63, 4.21], ["N", 4.21, -10.53, 4.2], ["N", -4.2, -14.73, 4.2], ["N", -4.21, -8.42, -2.1], ["N", -2.1, -6.31, -2.1], ["N", 0.01, -4.21, -2.11], ["N", -8.41, -8.42, -2.11], ["N", -2.1, -8.42, 0.0], ["N", -0.01, -6.32, 0.0], ["N", 2.11, -4.22, 0.01], ["N", -6.31, -8.41, 0.0], ["N", -2.1, -10.53, 2.1], ["N", 0.01, -8.42, 2.1], ["N", 2.12, -6.32, 2.09], ["N", -6.31, -10.52, 2.1], ["N", -2.1, -12.62, 4.22], ["N", -0.01, -10.52, 4.21], ["N", 2.11, -8.42, 4.2], ["N", 4.21, -6.31, 4.22], ["N", 0.01, -16.83, -6.3], ["N", -6.32, -4.21, -0.01], ["N", 6.33, -16.84, -4.22], ["N", 8.41, -14.74, -4.21], ["N", 0.01, -18.94, -4.22], ["N", -4.2, -6.32, 0.0], ["N", -2.1, -4.21, 0.0], ["N", -0.01, -2.09, 0.0], ["N", -8.42, -6.32, 0.0], ["N", -4.21, -8.41, 2.1], ["N", -2.1, -6.31, 2.11], ["N", 0.0, -4.21, 2.1], ["N", -4.2, -14.73, -8.42], ["N", 2.11, -14.74, -6.3], ["N", 4.21, -12.63, -6.31], ["N", 6.31, -10.52, -6.33], ["N", -2.09, -14.74, -6.3], ["N", 4.22, -14.74, -4.21], ["N", 6.32, -12.63, -4.21], ["N", -2.11, -12.62, -8.4], ["N", -0.01, -10.52, -8.41], ["N", 2.11, -8.42, -8.42], ["N", 4.22, -6.32, -8.41], ["N", -4.2, -10.51, -8.42], ["N", 0.0, -12.63, -6.31], ["Ti", 6.32, -12.63, -6.32], ["Ti", 2.12, -19.01, -4.2], ["Ti", 4.29, -16.85, -4.2], ["Ti", 6.31, -14.73, -4.21], ["Ti", 8.43, -12.63, -4.22], ["Ti", 0.0, -12.62, -8.4], ["Ti", 2.1, -10.52, -8.43], ["Ti", 4.22, -8.43, -8.42], ["Ti", -2.09, -16.83, -6.32], ["Ti", 0.01, -14.72, -6.36], ["Ti", 2.09, -12.65, -6.31], ["Ti", 4.21, -10.53, -6.32], ["Ti", -0.06, -16.9, -4.21], ["Ti", 2.18, -14.68, -4.21], ["Ti", 4.21, -12.64, -4.2], ["Ti", 6.34, -10.54, -4.22], ["Ti", 0.02, -18.93, -2.11], ["Ti", 2.11, -16.84, -2.06], ["Ti", 4.2, -14.75, -2.11], ["Ti", 6.31, -12.63, -2.11], ["Ti", -4.21, -12.61, -8.41], ["Ti", -2.1, -10.52, -8.49], ["Ti", -0.01, -8.43, -8.41], ["Ti", 2.12, -6.32, -8.41], ["Ti", -4.2, -14.72, -6.32], ["Ti", -2.09, -12.7, -6.31], ["Ti", 0.08, -10.54, -6.32], ["Ti", 2.1, -8.4, -6.33], ["Ti", 4.22, -6.32, -6.31], ["Ti", -2.17, -14.71, -4.21], ["Ti", -0.01, -12.55, -4.21], ["Ti", 2.1, -10.53, -4.2], ["Ti", 4.22, -8.41, -4.2], ["Ti", -2.09, -16.83, -2.1], ["Ti", 0.02, -14.73, -2.05], ["Ti", 2.1, -12.64, -2.18], ["Ti", 4.21, -10.51, -2.11], ["Ti", 0.0, -16.83, -0.02], ["Ti", 2.1, -14.8, -0.01], ["Ti", 4.3, -12.63, -0.01], ["Ti", 6.32, -10.52, 0.01], ["Ti", -4.29, -10.53, -6.33], ["Ti", -2.09, -8.34, -6.32], ["Ti", 0.01, -6.32, -6.31], ["Ti", 2.11, -4.21, -6.37], ["Ti", -4.2, -12.62, -4.2], ["Ti", -2.11, -10.53, -4.14], ["Ti", -0.01, -8.42, -4.21], ["Ti", 2.1, -6.38, -4.2], ["Ti", -4.2, -14.73, -2.09], ["Ti", -2.09, -12.64, -2.13], ["Ti", 0.02, -10.55, -2.11], ["Ti", 2.11, -8.42, -2.1], ["Ti", 4.2, -6.31, -2.18], ["Ti", -2.1, -14.75, -0.01], ["Ti", -0.06, -12.62, -0.01], ["Ti", 2.1, -10.45, 0.0], ["Ti", 4.22, -8.5, 0.0], ["Ti", -2.1, -16.77, 2.11], ["Ti", 0.02, -14.74, 2.1], ["Ti", 2.11, -12.63, 2.16], ["Ti", 4.22, -10.51, 2.1], ["Ti", -6.24, -10.52, -4.19], ["Ti", -4.22, -8.4, -4.2], ["Ti", -2.1, -6.33, -4.2], ["Ti", -0.07, -4.21, -4.2], ["Ti", -4.23, -10.53, -2.09], ["Ti", -2.1, -8.41, -2.12], ["Ti", 0.02, -6.3, -2.12], ["Ti", 2.11, -4.22, -2.03], ["Ti", -4.14, -12.62, 0.0], ["Ti", -2.11, -10.51, -0.01], ["Ti", 0.0, -8.44, 0.0], ["Ti", 2.03, -6.32, -0.01], ["Ti", -4.22, -14.74, 2.09], ["Ti", -2.1, -12.63, 2.13], ["Ti", 0.01, -10.53, 2.11], ["Ti", 2.11, -8.42, 2.1], ["Ti", 4.2, -6.31, 2.17], ["Ti", -2.1, -14.73, 4.2], ["Ti", 0.0, -12.62, 4.2], ["Ti", 2.09, -10.53, 4.18], ["Ti", 4.22, -8.42, 4.19], ["Ti", -6.31, -8.44, -2.11], ["Ti", -4.21, -6.32, -2.12], ["Ti", -2.09, -4.21, -2.1], ["Ti", 0.01, -2.12, -2.11], ["Ti", -6.31, -10.46, -0.02], ["Ti", -4.21, -8.44, -0.01], ["Ti", -2.1, -6.31, 0.0], ["Ti", 0.01, -4.21, -0.01], ["Ti", -4.22, -10.53, 2.12], ["Ti", -2.1, -8.42, 2.12], ["Ti", 0.02, -6.3, 2.11], ["Ti", 2.11, -4.22, 2.1], ["Ti", -4.2, -12.61, 4.2], ["Ti", -2.1, -10.52, 4.16], ["Ti", -0.01, -8.42, 4.2], ["Ti", -8.43, -8.43, -0.02], ["Ti", -6.3, -6.3, 0.01], ["Ti", -4.22, -4.21, 0.01], ["Ti", -2.11, -2.11, 0.01], ["Ti", 0.0, -21.03, -4.21], ["Ti", -6.31, -8.42, 2.12]]}, "run_times": ["relaxations with the learned potential PET-MAD, and not DFT, 4 runs (208 atoms): 29 to 81 s each on 4 vCPUs (AMD EPYC).", "PBEsol relaxation, in VASP, 4 runs (208 atoms): 1,105 to 3,398 s each on 32 vCPUs (AMD EPYC, Intel Xeon).", "r²SCAN single point with optical matrix elements, in VASP, 6 runs (208 atoms): 2,061 to 2,465 s each on 32 vCPUs (AMD EPYC).", "PBEsol single point with optical matrix elements, in VASP, 6 runs (208 atoms): 1,565 to 2,740 s each on 32 vCPUs (AMD EPYC).", "LDA single point with optical matrix elements, in VASP, 6 runs (208 atoms): 1,536 to 3,861 s each on 32 vCPUs (AMD EPYC, Intel Xeon)."]}